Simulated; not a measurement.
{"formula": "Mg6IrCu5", "space_group": "Cmmm", "property": "relaxed structure and formation energy", "method": {"name": "r²SCAN", "program": "dft", "known_error": "On alloys and other crystals with few anions or none in our tests, it missed measured formation enthalpies by 0.05 eV per atom and volumes by 1.5% on average. Its competing phases and elements may have used any of our builds. Put on one zero, their energies agreed within 0.13 meV per atom in nine of ten, but about one magnetic run in fifty ended in another state."}, "notes": ["A learned potential took the relaxation's first steps, and DFT finished it. No distortion of lower symmetry was looked for, except any that an order of spins or orbitals brings, so the crystal may be unstable against one.", "The values with spin–orbit coupling rest on a further run, with no atom moved. All the others leave it out.", "The hull is built from a list of measured and predicted phases of these elements, in the same method. Most of those were relaxed by a learned potential and then loosely by DFT, which in a few left the potential's cell as it was.", "In our tests the cohesive energies of 22 transition metals missed by 0.4 eV per atom on average, and a compound carries its elements' errors in proportion.", "The states at the Fermi level are averaged over about 0.1 eV.", "A label such as Mg1 counts that element's sites, in the structure's order.", "The formation energy is relative to hcp Mg, fcc Ir and fcc Cu.", "Our list of phases has no other structure of this formula, so none was compared."], "structure": {"cell": {"a": 4.425, "b": 13.317, "c": 6.144}, "sites": [["Mg", "4k", 0, 0, 0.2493], ["Mg", "8n", 0, 0.3346, 0.2472], ["Ir", "2b", 0.5, 0, 0], ["Cu", "2c", 0.5, 0, 0.5], ["Cu", "4i", 0, 0.163, 0], ["Cu", "4j", 0, 0.1699, 0.5]], "relaxed_in": "r²SCAN", "before_relaxation": {"source": "a calculated one from the Alexandria database", "space_group": "Cmmm", "cell": {"a": 4.374, "b": 13.15, "c": 6.486}, "sites": [["Mg", "4k", 0, 0, 0.2499], ["Mg", "8n", 0, 0.3346, 0.2471], ["Ir", "2b", 0.5, 0, 0], ["Cu", "2c", 0.5, 0, 0.5], ["Cu", "4i", 0, 0.1628, 0], ["Cu", "4j", 0, 0.1708, 0.5]]}}, "values": {"formation_energy_eV_per_atom": -0.122, "energy_above_hull_meV_per_atom": 83, "cohesive_energy_eV_per_atom": 3.19, "band_gap_eV": 0.0, "states_at_fermi_level_per_eV_per_atom": 0.34, "unenhanced_sommerfeld_coefficient_mJ_per_K2_per_mol_of_atoms": 0.81, "density_g_per_cm3": 6.01, "volume_Å3_per_atom": 15.09, "magnetic_order": "none", "formation_energy_with_spin_orbit_eV_per_atom": -0.116, "band_gap_with_spin_orbit_eV": 0.0, "states_at_fermi_level_with_spin_orbit_per_eV_per_atom": 0.35, "dimensions_of_bonding": 3, "is_polar": false, "nearest_neighbours_Å": {"Mg–Cu": 2.66, "Mg–Ir": 2.68}, "neighbours": {"Mg1": "6 Cu (2 at 2.66, 2 at 2.70 and 2 at 2.74 Å), 2 Ir at 2.69 Å and 6 Mg (1 at 3.06, 1 at 3.08 and 4 at 3.12 Å)", "Mg2": "1 Ir at 2.68 Å, 7 Cu at 2.68 to 2.74 Å and 6 Mg at 3.04 to 3.16 Å", "Ir": "8 Mg (4 at 2.68 and 4 at 2.69 Å) and 6 Cu (2 at 3.07 and 4 at 3.10 Å)", "Cu1": "8 Mg (4 at 2.69 and 4 at 2.70 Å), 2 Ir at 3.07 Å and 4 Cu at 3.16 Å", "Cu2": "8 Mg (2 at 2.66, 4 at 2.68 and 2 at 2.74 Å), 2 Cu at 3.07 Å and 2 Ir at 3.10 Å", "Cu3": "8 Mg (2 at 2.69, 4 at 2.70 and 2 at 2.74 Å) and 6 Cu (4 at 3.07 and 2 at 3.16 Å)"}, "lowest_mixture_of_other_formulas": [{"formula": "MgCu2", "space_group": "Fd-3m", "share_of_atoms": 0.5, "formation_energy_eV_per_atom": -0.126, "structure_is_from": "the Materials Project"}, {"formula": "Mg4IrCu", "space_group": "I422", "share_of_atoms": 0.5, "formation_energy_eV_per_atom": -0.283, "structure_is_by_analogy": true}], "energy_above_that_mixture_meV_per_atom": 83}, "notes_on_the_results": {"notes": ["No lower state came from starting with parallel or opposed spins."]}, "run_times": {"relaxation_and_ground_state": ["The learned potential PET-MAD, first guess at the structure, which DFT may not use (12 atoms): 13 s on 4 vCPUs (AMD EPYC).", "r²SCAN single point, 7 runs (12 atoms): from 20 s (200 k-points, light settings) to 74 s (480 k-points) on 4 vCPUs (Intel Xeon), summing to 4.8 min.", "r²SCAN single point, 4 runs (24 atoms, spin-polarised, light settings): from 22 s (100 k-points) to 67 s (96 k-points) on 16 vCPUs, summing to 2.4 min.", "r²SCAN relaxation, 2 runs (12 atoms): 8 s (192 k-points, 6 steps) and 23 s (480 k-points, 5 steps) on 16 vCPUs.", "r²SCAN single point with band energies (12 atoms, 270 k-points, bands at 204 k-points): 14 s on 16 vCPUs (AMD EPYC).", "r²SCAN single point with density of states (12 atoms, 135 k-points, 1,080-point k-mesh for the density of states): 7 s on 16 vCPUs (AMD EPYC).", "r²SCAN+SOC single point with density of states (12 atoms, 135 k-points, 1,080-point k-mesh for the density of states): 47 s on 16 vCPUs (Intel Xeon).", "Together these used 85 vCPU-minutes."]}}